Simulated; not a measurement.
{"formula": "RbCdAsCl6", "space_group": "P312", "property": "orbital make-up of the electronic states", "method": {"name": "r²SCAN+rVV10, with Löwdin's projections of the states", "program": "our DFT code", "known_error": "In our tests on 61 crystals, our DFT code and VASP agreed within 0.05 eV on a centre and 1 point on a share nine times in ten, but another choice of orbitals often changes a share by 10 to 60% of itself, and typically moves a centre by 0.1 eV, or by 0.3 for an early metal's d and 0.7 for a metal's p."}, "notes": ["Our DFT code projects the states on free atoms' orbitals, made orthogonal by Löwdin's method, and our own script averages over energy, so counts and shares are approximate.", "A shell's centre is the mean energy of the middle 80% of its filled states, over all its element's atoms, and its marks are the means around their 10% and 90% points. Its count includes its share of the bonds, so a formally empty shell has one too.", "In our tests against measurement (in arXiv:1505.05245 and arXiv:2007.11150), r²SCAN put the d states of Zn and Cd 1.6 to 3.2 eV too high.", "Energies are from the valence-band top, and states are counted down to −17 eV. A shell may have gaps between its marks, so its centre is a mean and needn't be a level. Weight in a distant band can pull a mark far out, and the centre too.", "The shares of the highest filled and the lowest empty state are means over any states that are degenerate with them. Those within 0.3 eV can differ, since a flatter band nearby can outweigh that state.", "The rest of the states lies in shells that aren't named, such as most elements' outer s, or in no orbital, as between the atoms. Most metals' empty p shells aren't projected on, so their neighbours' counts and shares take in part of that weight.", "These states are calculated without spin–orbit coupling, which would split Rb 4p.", "The remaining notes are on the crystal's structure and ground state.", "The gap of a halide in r²SCAN+rVV10 is typically 25 to 35% too narrow, by our tests."], "values": {"filled_shells": {"Rb 4p": {"electrons_per_atom": 6.0, "centre_eV": -8.95, "lower_mark_eV": -9.0, "upper_mark_eV": -8.9}, "Cd 4d": {"electrons_per_atom": 10.0, "centre_eV": -6.92, "lower_mark_eV": -7.0, "upper_mark_eV": -6.4}, "As 4s": {"electrons_per_atom": 2.0, "centre_eV": -8.83, "lower_mark_eV": -14.8, "upper_mark_eV": 0.0}, "As 4p": {"electrons_per_atom": 2.2, "centre_eV": null, "lower_mark_eV": null, "upper_mark_eV": -3.6}, "Cl 3p": {"electrons_per_atom": 5.5, "centre_eV": -1.88, "lower_mark_eV": -4.0, "upper_mark_eV": -0.7}}, "shares_within_0.3_eV_of_the_valence_band_top_percent": {"Cl 3p": 79, "As 4s": 19, "the rest": 2}, "shares_within_0.3_eV_of_the_conduction_band_bottom_percent": {"As 4p": 57, "Cl 3p": 30, "the rest": 13}, "shares_of_the_highest_filled_state_percent": {"Cl 3p": 79, "As 4s": 20, "the rest": 1}, "shares_of_the_lowest_empty_state_percent": {"As 4p": 57, "Cl 3p": 29, "the rest": 14}}, "structure": {"cell": {"a": 6.648, "c": 7.124}, "sites": [["Rb", "1a", 0, 0, 0], ["Cd", "1d", "1/3", "2/3", 0.5], ["As", "1f", "2/3", "1/3", 0.5], ["Cl", "6l", 0.3769, 0.0134, 0.2938]], "relaxed_in": "r²SCAN+rVV10", "starting_structure": "a calculated one from the Alexandria database"}, "ground_state": {"method": "r²SCAN+rVV10", "program": "our DFT code", "energy_above_hull_meV_per_atom": 69, "magnetic_order": "none"}, "notes_on_the_results": {"notes": ["Part of As 4p lies far down, among the s bands, which pull its lower mark down to −14.4 eV, and can pull its centre too, which comes out at −5.07 eV, so neither is given as a value.", "The highest energy at which Rb 4p holds most of the states is −8.82 eV, and the next band begins 1.75 eV above that."]}, "run_times": {"this_property": ["Our DFT code, r²SCAN+rVV10 single point with density of states (9 atoms, 100 k-points, 800-point k-mesh for the density of states): 38 s on 16 vCPUs (Intel Xeon)."]}}